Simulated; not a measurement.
{"about": "The threshold displacement energy is the least kinetic energy that one atom of a crystal has to be given for a defect to be left behind. It decides which ions and electrons damage the crystal in plasma etching, ion implantation and electron microscopy, and it depends strongly on the direction of the kick.", "case": "Si, bonded to 3 N and 1 O, in Si2N2O (sinoite structure), kicked in one direction (about 3° off [0 0 1], 12° from pointing at a bonded neighbour)", "series": ["Displacing Si, bonded to 3 N and 1 O, in Si2N2O (sinoite structure), as the kick's direction (indexed in axes of about 8.9, 5.5 and 4.8 Å) changes", "Displacing an atom A, bonded to 3 X and 1 Z, in crystals A2X2Z of the sinoite structure, with the kick's direction fixed (about 3° off [0 0 1], 12° from pointing at a bonded neighbour), as the crystal changes"], "method": "Born–Oppenheimer molecular dynamics in r²SCAN, in VASP (plane waves to 400 eV, the PAW files Si_GW, N_GW_new, O_GW_new, the Γ point alone, no spin, and Gaussian smearing of 0.1 eV), in a cell of 200 atoms at the lattice constants of r²SCAN. One atom of the relaxed crystal is given the kick, and our own velocity Verlet integrator moves the atoms on VASP's forces. Friction on the half of the atoms that lie farthest from the kick stands in for the rest of the crystal. A trajectory ends once every atom is back on a site of its own element, though not necessarily its first one, or once the damage has stopped changing. What is left is then relaxed, and counts as damage if an atom is still out of place and the cell lies over 0.5 eV above the perfect one. The kick is raised in strides of 20%, or more while no atom gets far, and the first stride that leaves damage is halved. Where an atom first went over 1.8 bonds and came back, at under two thirds of the threshold, the kicks 9.5% on either side are tried too. In this direction the damage was watched three times as long as in others, since that of one kick had healed, or seemed to change, after the usual time.", "limits": "The nuclei are classical and start at rest, with no thermal or zero-point motion, which would blur the threshold. The electrons stay in their lowest state without spin, so excited states and doping play no part. The cell as a whole is neutral, though a vacancy and an interstitial in it can take opposite charges. Damage counts as lasting if it's still there at the end, however small the barrier to its healing, so much of it may not survive at room temperature. A stronger kick doesn't always leave more damage, and a narrow window of damage can be missed between the kicks that were tried, or below them.", "tests_of_the_method": "The cell's size, the friction and the rules for ending a trajectory were tested without DFT, on 180 thresholds in eight classical models of Si, diamond, SiC, GaN, CdTe, quartz and MgO, against longer runs in cells of about 4,000 atoms with no friction, and with the damage relaxed in both. Of the thresholds for any damage, 60% were the same and 86% within 20%, but 8% differed by over a factor of 1.5, and those for a vacancy and an interstitial did about as well. In the same models a search in steps of 9.5% found a lower window of damage in a tenth of the cases, a median 30% lower. The PAW files' errors at short range are from two free atoms' energy in r²SCAN, in VASP at 400 eV, less that with all electrons, in PySCF. Of 24 relaxed vacancy–interstitial pairs that were drawn at random (in Al2O3, AlN, GaAs, Ge, MgO, Si3N4, SiC, SiGe, SiO2), and run for 0.5 ps at about 250 K, 24 lasted. ", "lab_check": "In oxides this method missed its check against measurements. It sets r²SCAN's least threshold for a vacancy and an interstitial, over 10 to 16 directions, against one study's least threshold for each atom, as measured by irradiation with electrons: Al in Al2O3, 16.4 against 18 eV (−9%, Radiation Effects 74, 181 (1983)); O in Al2O3, 21.6 against 76 eV (−72%, Radiation Effects 74, 181 (1983)); O in MgO, 19.7 against 49 eV (−60%, J. Chem. Phys. 90, 807 (1989)). Other measurements for O in Al2O3 run from 40 to 90 eV. The median error is 60%, against a pass mark of 25%. Of the 3 pairs whose measured values differ by a factor of 1.5 or more, 3 are in the right order, against a mark of 80%, and the error in their log ratios is 81% of those ratios' size, against a mark of 50%. That is 3 of the 6 atoms that were planned, and the rest were left out for their cost and their little use in chips. Our damage may be among any element and has to last only a picosecond or less, whereas a measurement is put down to one element, and sees only defects that last far longer. The cause of the miss isn't known. These lowest pairs were each run for 0.5 ps at about 280 K and at 890 K. That of O in Al2O3 healed in one of its two runs, but the next lowest, at 23.7 eV, lasted, as did the other two.", "crystal_in_r²SCAN": {"name": "Si2N2O (sinoite structure)", "axes_in_which_directions_are_indexed_Å": {"a": [8.882, 0.0, 0.0], "b": [0.0, 5.493, 0.0], "c": [0.0, 0.0, 4.853]}, "volume_per_atom_Å³": 11.84, "masses_Da": {"Si": 28.08, "N": 14.01, "O": 16.0}, "shortest_distance_between_the_supercell's_images_Å": 14.3, "the_struck_atom's_bonds_Å": {"O": [1.63], "N": [1.72, 1.72, 1.73]}, "the_struck_atom's_Bader_charge": 3.12, "mean_Bader_charges": {"Si": 3.12, "N": -2.3, "O": -1.63}}, "direction": {"name": "about 3° off [0 0 1], 12° from pointing at a bonded neighbour", "unit_vector": [0.04, -0.033, 0.999], "atoms_near_its_line": [{"element": "N", "ahead_Å": 1.68, "aside_Å": 0.36}, {"element": "Si", "ahead_Å": 2.51, "aside_Å": 1.57}, {"element": "N", "ahead_Å": 4.17, "aside_Å": 1.34}, {"element": "Si", "ahead_Å": 4.85, "aside_Å": 0.25}]}, "threshold_displacement_energy_in_r²SCAN": {"for_any_lasting_damage": {"eV": 28.4, "between_eV": [27.1, 29.7]}, "for_a_vacancy_and_an_interstitial": {"eV": 28.4, "between_eV": [27.1, 29.7]}, "about": "Each is the middle of the two kicks that it lies between. The second needs an empty site: one that is left over when as many sites as possible are each given an atom of their own, within 0.8 of their shortest bond, or 0.65 for an atom of another element that has a nearer site. In this open network, an atom with up to four neighbours also fills its first site while it keeps half of them, and has no bond to its own element. And a left-over site with up to four neighbours counts as empty only if the changes in all the atoms' coordination numbers, taken without sign and with 2 more for each bond between anions, add up to more than its own number of neighbours. Otherwise the network is taken to have only switched bonds. The second is usually sought up to three times the first, or 153 eV. The first also counts switched bonds and swapped atoms, if they cost over 0.5 eV. Either counts damage among any of the crystal's elements, and not only the struck one."}, "kicks_tried_in_r²SCAN": [{"kick_eV": 11.9, "outcome": "no damage: the crystal healed", "farthest_move_of_the_struck_atom_Å": 0.67, "most_kinetic_energy_of_another_atom_eV": 5.2, "fs": 55, "steps": 31, "drift_in_energy_as_percent_of_the_kick": 0.3}, {"kick_eV": 17.2, "outcome": "no damage: the crystal healed", "farthest_move_of_the_struck_atom_Å": 0.81, "most_kinetic_energy_of_another_atom_eV": 8.1, "fs": 71, "steps": 39, "drift_in_energy_as_percent_of_the_kick": 0.2}, {"kick_eV": 20.6, "outcome": "no damage: the crystal healed", "farthest_move_of_the_struck_atom_Å": 0.91, "most_kinetic_energy_of_another_atom_eV": 10.0, "fs": 271, "steps": 102, "drift_in_energy_as_percent_of_the_kick": 1.6}, {"kick_eV": 24.8, "outcome": "no damage: the crystal healed", "farthest_move_of_the_struck_atom_Å": 1.05, "most_kinetic_energy_of_another_atom_eV": 12.6, "fs": 424, "steps": 155, "drift_in_energy_as_percent_of_the_kick": 1.7}, {"kick_eV": 27.1, "outcome": "no damage: the crystal healed", "farthest_move_of_the_struck_atom_Å": 1.14, "most_kinetic_energy_of_another_atom_eV": 13.9, "fs": 466, "steps": 166, "drift_in_energy_as_percent_of_the_kick": -0.6}, {"kick_eV": 29.7, "outcome": "damage (empty sites: 1 N; atoms between sites or sharing one: 1 N)", "farthest_move_of_the_struck_atom_Å": 1.27, "most_kinetic_energy_of_another_atom_eV": 15.5, "stored_energy_eV": 8.77, "fs": 680, "steps": 232, "drift_in_energy_as_percent_of_the_kick": -0.1}], "course_of_the_weakest_damaging_kick_in_r²SCAN": {"kick_eV": 29.7, "columns": ["fs", "the struck atom's distance from its site, Å", "its kinetic energy, eV", "the cell's potential energy, eV"], "rows": [[3.94, 0.53, 19.13, 9.29], [5.58, 0.69, 10.05, 13.0], [7.41, 0.81, 4.71, 10.48], [11.3, 0.96, 2.41, 11.95], [16.24, 1.08, 1.66, 16.17], [24.7, 1.2, 0.73, 19.07], [36.44, 1.27, 0.55, 20.14], [55.55, 1.09, 0.57, 19.97], [84.22, 0.37, 1.18, 19.57], [123.51, 0.26, 0.19, 17.15], [184.62, 0.21, 0.12, 16.58], [276.37, 0.41, 0.12, 14.58], [413.2, 0.19, 0.03, 12.52], [620.22, 0.27, 0.01, 10.2]], "highest_potential_energy": {"eV": 21.41, "as_percent_of_the_kick": 72, "fs": 45.2, "the_struck_atom's_distance_from_its_site_Å": 1.22}, "most_kinetic_energy_of_another_atom": {"element": "N", "eV": 15.54, "fs": 9.0}, "closest_approaches_Å": {"N–N": 1.34, "N–O": 2.14, "N–Si": 1.21, "O–O": 2.72, "O–Si": 1.45, "Si–Si": 2.33}, "error_of_the_PAW_files_for_two_free_atoms_that_close_as_percent_of_the_kick": {"N–N": 0.1, "N–Si": 0.0, "O–Si": 0.3}}, "what_it_leaves_in_r²SCAN": {"kick_eV": 29.7, "the_struck_atom_ends": "on its own site, 0.2 Å from its start", "empty_sites": [{"element": "N", "from_the_struck_atom's_site_Å": 1.72}], "atoms_out_of_place": 1, "those_atoms": [{"atom": "another N (number 7)", "moved_Å": 1.43, "nearest_site": "N", "from_that_site_Å": 1.43, "from_the_nearest_empty_site_or_its_periodic_image_Å": 3.74, "neighbours_Å": [["Si", 1.7], ["N", 1.7], ["Si", 1.82]]}], "atoms_that_took_a_like_atom's_site": 1, "stored_energy_eV": 8.77, "stored_as_percent_of_the_kick": 30}, "energies_by_method": {"about": "Single points in VASP, without spin, on the r²SCAN structures from the kick of 29.7 eV, each less the perfect cell's energy in the same method. They show how far the methods agree on the energies behind the threshold, and aren't thresholds themselves.", "potential_energy_of_its_highest_frame": {"r²SCAN": {"eV": 21.41}, "PBEsol": {"eV": 19.9, "percent_over_r²SCAN": -7.1}, "RPBE": {"eV": 19.72, "percent_over_r²SCAN": -7.9}, "HSE06": {"eV": 21.69, "percent_over_r²SCAN": 1.3}, "with_other_settings": {"r²SCAN on four k-points": {"eV": 21.41, "percent_over_r²SCAN": 0.0}, "r²SCAN at 900 eV, with the PAW files Si_GW, N_h_GW, O_h_GW": {"eV": 21.42, "percent_over_r²SCAN": 0.1}}, "the_methods_agree_on_its_sign": true}, "energy_stored_in_the_relaxed_damage": {"r²SCAN": {"eV": 8.77}, "PBEsol": {"eV": 8.12, "percent_over_r²SCAN": -7.4}, "RPBE": {"eV": 7.99, "percent_over_r²SCAN": -8.8}, "HSE06": {"eV": 8.81, "percent_over_r²SCAN": 0.5}, "with_other_settings": {"r²SCAN on four k-points": {"eV": 8.77, "percent_over_r²SCAN": 0.0}, "r²SCAN at 900 eV, with the PAW files Si_GW, N_h_GW, O_h_GW": {"eV": 8.77, "percent_over_r²SCAN": 0.0}}, "the_methods_agree_on_its_sign": true}, "spin": "In r²SCAN, a start from parallel moments on the atoms around the damage finds no lower state with spin."}, "projectiles_from_r²SCAN's_threshold_for_any_damage": {"about": "The least energy with which each could hand a free atom of this element 28.4 eV, in one head-on collision. These aren't a real ion's thresholds: it loses energy on its way in and pushes on several atoms at once, but in a compound can hand on more by way of another element's atom.", "ions_eV": {"H": 212.0, "He": 65.0, "B": 35.4, "F": 29.5, "Ar": 29.3, "As": 35.8, "Xe": 48.9}, "electron_keV": 284.0}, "structures": {"about": "Lengths are in Å, positions are Cartesian, and atoms are counted from 0.", "primitive_cell": {"symbols": ["Si", "Si", "Si", "Si", "N", "N", "N", "N", "O", "O"], "cell": [[4.4412, -2.7465, 0.0], [4.4412, 2.7465, 0.0], [0.0, 0.0, 4.8528]], "positions": [[1.5688, -0.8306, 0.0012], [7.3137, 0.8306, 2.4276], [7.3137, -0.8306, 0.0012], [1.5688, 0.8306, 2.4276], [1.9322, -0.6825, 1.6759], [6.9502, 0.6825, 4.1023], [6.9502, -0.6825, 1.6759], [1.9322, 0.6825, 4.1023], [4.4412, 1.5741, 4.5989], [4.4412, -1.5741, 2.1725]]}, "struck_atom_of_the_primitive_cell": 0, "supercell_in_primitive_vectors": [[2, 0, 2], [-2, -1, 1], [2, -2, -2]], "struck_atom_of_the_supercell": {"number": 0, "starts_at": [-7.313, -0.829, 4.854]}, "supercell_after_the_kick_of_29.7_eV": {"symbols": ["Si", "Si", "Si", "Si", "N", "N", "N", "N", "O", "O", "Si", "Si", "Si", "Si", "N", "N", "N", "N", "O", "O", "Si", "Si", "Si", "Si", "N", "N", "N", "N", "O", "O", "Si", "Si", "Si", "Si", "N", "N", "N", "N", "O", "O", "Si", "Si", "Si", "Si", "N", "N", "N", "N", "O", "O", "Si", "Si", "Si", "Si", "N", "N", "N", "N", "O", "O", "Si", "Si", "Si", "Si", "N", "N", "N", "N", "O", "O", "Si", "Si", "Si", "Si", "N", "N", "N", "N", "O", "O", "Si", "Si", "Si", "Si", "N", "N", "N", "N", "O", "O", "Si", "Si", "Si", "Si", "N", "N", "N", "N", "O", "O", "Si", "Si", "Si", "Si", "N", "N", "N", "N", "O", "O", "Si", "Si", "Si", "Si", "N", "N", "N", "N", "O", "O", "Si", "Si", "Si", "Si", "N", "N", "N", "N", "O", "O", "Si", "Si", "Si", "Si", "N", "N", "N", "N", "O", "O", "Si", "Si", "Si", "Si", "N", "N", "N", "N", "O", "O", "Si", "Si", "Si", "Si", "N", "N", "N", "N", "O", "O", "Si", "Si", "Si", "Si", "N", "N", "N", "N", "O", "O", "Si", "Si", "Si", "Si", "N", "N", "N", "N", "O", "O", "Si", "Si", "Si", "Si", "N", "N", "N", "N", "O", "O", "Si", "Si", "Si", "Si", "N", "N", "N", "N", "O", "O"], "cell": [[8.8825, -5.4931, 9.7056], [-13.3237, 2.7465, 4.8528], [0.0, -10.9861, -9.7056]], "positions": [[-7.21, -0.91, 5.03], [-1.56, 0.82, 7.29], [-1.59, -0.83, 4.86], [-7.6, 1.42, 7.56], [-6.8, 0.48, 8.82], [-1.96, 0.69, 8.96], [-1.95, -0.68, 6.53], [-7.83, 1.78, 9.21], [-4.5, 1.63, 9.43], [-4.49, -1.53, 6.97], [-7.26, -6.24, -0.01], [-1.59, -4.67, 2.42], [-1.56, -6.32, 0.0], [-7.31, -4.66, 2.42], [-6.95, -6.16, 1.68], [-1.93, -4.82, 4.11], [-1.93, -6.18, 1.67], [-6.96, -4.84, 4.09], [-4.43, -3.97, 4.56], [-4.44, -7.01, 2.2], [-2.87, -3.58, -0.02], [2.79, -1.96, 2.41], [2.91, -3.6, 0.04], [-2.87, -1.92, 2.42], [-2.53, -3.43, 1.67], [2.47, -2.07, 4.09], [2.43, -3.45, 1.68], [-2.5, -2.08, 4.1], [-0.01, -1.12, 4.62], [-0.03, -4.32, 2.18], [-2.88, -3.59, 4.85], [2.89, -1.92, 7.31], [2.84, -3.57, 4.86], [-2.93, -1.9, 7.27], [-2.55, -3.43, 6.53], [2.5, -2.07, 8.98], [2.51, -3.42, 6.54], [-2.55, -2.05, 8.95], [-0.02, -1.18, 9.44], [-0.01, -4.29, 7.03], [-2.87, -3.58, 9.71], [2.86, -1.92, 12.17], [2.86, -3.57, 9.75], [-2.86, -1.92, 12.13], [-2.49, -3.44, 11.38], [2.48, -2.06, 13.84], [2.52, -3.45, 11.44], [-2.49, -2.07, 13.8], [0.0, -1.15, 14.37], [0.03, -4.3, 11.98], [1.58, -0.84, -0.01], [7.42, 0.98, 2.45], [7.28, -0.8, 0.08], [1.56, 0.84, 2.44], [1.91, -0.68, 1.68], [7.21, 0.93, 4.14], [6.87, -0.54, 1.74], [1.97, 0.68, 4.1], [4.5, 1.59, 4.55], [4.38, -1.77, 1.98], [-2.88, -9.06, -4.83], [2.88, -7.41, -2.43], [2.93, -9.07, -4.86], [-2.81, -7.4, -2.44], [-2.46, -8.92, -3.18], [2.52, -7.57, -0.75], [2.54, -8.93, -3.18], [-2.51, -7.55, -0.76], [0.01, -6.65, -0.28], [0.01, -9.84, -2.67], [-2.93, -9.06, -0.01], [2.87, -7.41, 2.43], [2.87, -9.08, 0.01], [-2.88, -7.41, 2.43], [-2.54, -8.92, 1.67], [2.52, -7.54, 4.11], [2.51, -8.93, 1.68], [-2.51, -7.56, 4.1], [0.0, -6.69, 4.61], [-0.01, -9.8, 2.17], [-2.87, -9.07, 4.85], [2.89, -7.37, 7.3], [2.87, -9.05, 4.86], [-2.88, -7.4, 7.29], [-2.52, -8.92, 6.53], [2.55, -7.5, 8.98], [2.5, -8.87, 6.54], [-2.5, -7.55, 8.96], [0.01, -6.68, 9.45], [-0.01, -9.81, 6.98], [1.59, -6.33, -4.85], [7.32, -4.66, -2.41], [7.33, -6.27, -4.85], [1.61, -4.66, -2.42], [1.94, -6.18, -3.18], [6.97, -4.85, -0.74], [6.97, -6.17, -3.17], [2.0, -4.83, -0.76], [4.51, -3.95, -0.03], [4.45, -7.05, -2.69], [1.58, -6.33, 0.0], [7.24, -4.65, 2.27], [7.33, -6.38, -0.03], [1.53, -4.69, 2.44], [1.91, -6.19, 1.68], [6.89, -4.86, 3.98], [6.97, -6.24, 1.64], [1.9, -4.81, 4.11], [4.41, -3.91, 4.58], [4.44, -7.06, 2.17], [1.56, -6.32, 4.87], [7.31, -4.66, 7.26], [7.31, -6.34, 4.79], [1.55, -4.64, 7.3], [1.93, -6.15, 6.55], [6.94, -4.82, 8.93], [6.95, -6.17, 6.47], [1.91, -4.78, 8.98], [4.43, -3.93, 9.46], [4.46, -7.05, 7.01], [1.57, -6.3, 9.74], [7.29, -4.67, 12.14], [7.32, -6.32, 9.69], [1.59, -4.68, 12.23], [1.92, -6.17, 11.42], [6.9, -4.82, 13.8], [6.96, -6.18, 11.37], [1.97, -4.86, 13.93], [4.41, -3.87, 14.43], [4.45, -7.03, 11.9], [5.99, -3.67, 4.82], [11.74, -1.91, 7.27], [11.73, -3.57, 4.85], [6.03, -1.91, 7.26], [6.37, -3.44, 6.49], [11.39, -2.06, 8.95], [11.39, -3.43, 6.53], [6.39, -2.09, 8.94], [8.89, -1.19, 9.44], [8.89, -4.33, 7.02], [1.57, -11.8, -4.84], [7.33, -10.15, -2.42], [7.23, -11.69, -4.87], [1.59, -10.16, -2.42], [1.96, -11.67, -3.17], [6.95, -10.32, -0.75], [7.02, -11.67, -3.15], [1.92, -10.31, -0.74], [4.43, -9.45, -0.28], [4.45, -12.56, -2.61], [1.55, -11.82, 0.02], [7.31, -10.17, 2.42], [7.32, -11.83, -0.01], [1.56, -10.15, 2.43], [1.91, -11.68, 1.7], [6.95, -10.32, 4.09], [6.96, -11.69, 1.67], [1.92, -10.28, 4.11], [4.44, -9.42, 4.61], [4.43, -12.54, 2.21], [1.57, -11.78, 4.88], [7.35, -10.14, 7.28], [7.34, -11.83, 4.84], [1.56, -10.09, 7.29], [1.98, -11.58, 6.54], [6.96, -10.3, 8.95], [7.03, -11.67, 6.53], [1.88, -10.2, 8.97], [4.44, -9.41, 9.42], [4.53, -12.54, 6.89], [6.0, -9.1, -0.01], [11.74, -7.4, 2.43], [11.75, -9.08, 0.0], [6.0, -7.44, 2.41], [6.35, -8.96, 1.67], [11.4, -7.55, 4.11], [11.39, -8.92, 1.68], [6.37, -7.59, 4.08], [8.88, -6.67, 4.58], [8.88, -9.79, 2.19], [6.01, -9.09, 4.85], [11.78, -7.41, 7.3], [11.77, -9.07, 4.85], [6.03, -7.4, 7.25], [6.39, -8.93, 6.52], [11.41, -7.58, 8.97], [11.43, -8.92, 6.53], [6.39, -7.56, 8.93], [8.89, -6.66, 9.43], [8.92, -9.77, 7.05], [6.0, -14.57, -0.01], [11.75, -12.9, 2.42], [11.75, -14.56, 0.01], [6.01, -12.91, 2.43], [6.36, -14.42, 1.67], [11.42, -13.05, 4.11], [11.37, -14.41, 1.68], [6.39, -13.06, 4.1], [8.91, -12.17, 4.56], [8.87, -15.3, 2.22]]}}, "run_times": ["r²SCAN relaxation of the crystal's own cell in VASP (10 atoms): 422 s on 16 vCPUs (Intel Xeon).", "r²SCAN relaxation in VASP (200 atoms): 617 s on 32 vCPUs (Intel Xeon).", "a leg of a r²SCAN trajectory in VASP, 18 runs (200 atoms): 554 to 3,738 s each on 32 vCPUs (AMD EPYC, Intel Xeon).", "r²SCAN relaxation after a trajectory, in VASP (200 atoms): 675 s on 32 vCPUs (AMD EPYC).", "single points in VASP (r²SCAN, PBEsol, RPBE), 3 runs (200 atoms): 264 to 349 s each on 32 vCPUs (AMD EPYC, Intel Xeon).", "single point in VASP (r²SCAN), 7 runs (200 atoms): 255 to 968 s each on 32 vCPUs (AMD EPYC, Intel Xeon).", "single points in VASP (r²SCAN, HSE06), 3 runs (200 atoms): 1,458 to 1,570 s each on 32 vCPUs (AMD EPYC).", "r²SCAN single point in VASP, with Bader's charges by critic2 (200 atoms): 233 s on 32 vCPUs (AMD EPYC)."]}